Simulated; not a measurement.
{"series": "Responses to fields and strains: GaN with 4 X on cation sites and 4 Hf on cation sites, in a cell of 48 formula units, stress-free", "what_changes": "the element X", "about": "These values are gathered from the members' own records, and the series may have further members that aren't given here. A pair of members is compared in the methods that have both. The methods disagree on it if two put it in opposite orders, each by more than any stated margin, and it's otherwise too close to tell if one is within that margin. Signs are counted likewise. A percentage is null where the mean size is within the margin. Agreement between methods doesn't show that they're right.", "quantities": [{"quantity": "the wurtzite phase's static permittivity along c", "methods_and_checks": ["DFT, for one domain at 0 K, from structures that the learned potential PET-MAD proposed. Each functional has its own relaxations. Against measurements, the static permittivity of stress-free cells in r²SCAN+rVV10 had errors of +0 to +1% (2 values) in GaN."], "members": [{"member": "Mg", "r²SCAN+rVV10": 11.88, "r²SCAN": 11.95, "PBEsol": 12.68, "LDA": 12.22, "HSE06": 11.72}, {"member": "Ca", "r²SCAN+rVV10": 12.24, "r²SCAN": 12.35, "PBEsol": 13.05, "LDA": 12.56, "HSE06": 11.97}, {"member": "Zn", "r²SCAN+rVV10": 12.41, "r²SCAN": 12.5, "PBEsol": 13.17, "LDA": 12.65, "HSE06": 12.37}, {"member": "Be", "r²SCAN+rVV10": 11.9, "r²SCAN": 11.99, "PBEsol": 12.55, "LDA": 12.1, "HSE06": 11.75}, {"member": "Sr", "r²SCAN+rVV10": 12.52, "r²SCAN": 12.65, "PBEsol": 13.38, "LDA": 12.88, "HSE06": 12.23}], "agreement": {"margin": 0.05, "all methods": {"on_each_member's_sign": {"agree": 5, "disagree": 0}, "on_each_pair's_order": {"agree": 8, "disagree": 1, "too_close_to_tell": 1}}, "r²SCAN against r²SCAN+rVV10": {"on_each_member's_sign": {"agree": 5, "disagree": 0}, "on_each_pair's_order": {"agree": 9, "disagree": 0, "too_close_to_tell": 1}, "mean_difference": 0.098, "mean_absolute_difference_as_percent_of_the_mean_size": 0.8, "mean_absolute_difference_in_changes_between_members_as_percent_of_their_mean_size": 7.8}, "PBEsol against r²SCAN+rVV10": {"on_each_member's_sign": {"agree": 5, "disagree": 0}, "on_each_pair's_order": {"agree": 9, "disagree": 0, "too_close_to_tell": 1}, "mean_difference": 0.776, "mean_absolute_difference_as_percent_of_the_mean_size": 6.4, "mean_absolute_difference_in_changes_between_members_as_percent_of_their_mean_size": 26.3}, "LDA against r²SCAN+rVV10": {"on_each_member's_sign": {"agree": 5, "disagree": 0}, "on_each_pair's_order": {"agree": 9, "disagree": 0, "too_close_to_tell": 1}, "mean_difference": 0.292, "mean_absolute_difference_as_percent_of_the_mean_size": 2.4, "mean_absolute_difference_in_changes_between_members_as_percent_of_their_mean_size": 23.5}, "HSE06 against r²SCAN+rVV10": {"on_each_member's_sign": {"agree": 5, "disagree": 0}, "on_each_pair's_order": {"agree": 8, "disagree": 1, "too_close_to_tell": 1}, "mean_difference": -0.182, "mean_absolute_difference_as_percent_of_the_mean_size": 1.5, "mean_absolute_difference_in_changes_between_members_as_percent_of_their_mean_size": 34.6}}}, {"quantity": "the wurtzite phase's e33, in C/m²", "methods_and_checks": ["DFT, for one domain at 0 K, from structures that the learned potential PET-MAD proposed. Each functional has its own relaxations. This quantity wasn't checked against measurements in GaN."], "members": [{"member": "Mg", "r²SCAN+rVV10": 1.25, "r²SCAN": 1.17, "PBEsol": 1.23, "LDA": 1.3, "HSE06": 1.23}, {"member": "Ca", "r²SCAN+rVV10": 1.13, "r²SCAN": 1.06, "PBEsol": 1.1, "LDA": 1.17, "HSE06": 1.09}, {"member": "Zn", "r²SCAN+rVV10": 1.19, "r²SCAN": 1.11, "PBEsol": 1.15, "LDA": 1.22, "HSE06": 1.19}, {"member": "Be", "r²SCAN+rVV10": 0.98, "r²SCAN": 0.9, "PBEsol": 0.94, "LDA": 1.02, "HSE06": 0.97}, {"member": "Sr", "r²SCAN+rVV10": 0.92, "r²SCAN": 0.85, "PBEsol": 0.91, "LDA": 0.97, "HSE06": 0.9}], "agreement": {"margin": 0.015, "all methods": {"on_each_member's_sign": {"agree": 5, "disagree": 0}, "on_each_pair's_order": {"agree": 10, "disagree": 0}}, "r²SCAN against r²SCAN+rVV10": {"on_each_member's_sign": {"agree": 5, "disagree": 0}, "on_each_pair's_order": {"agree": 10, "disagree": 0}, "mean_difference": -0.076, "mean_absolute_difference_as_percent_of_the_mean_size": 6.9, "mean_absolute_difference_in_changes_between_members_as_percent_of_their_mean_size": 3.4}, "PBEsol against r²SCAN+rVV10": {"on_each_member's_sign": {"agree": 5, "disagree": 0}, "on_each_pair's_order": {"agree": 10, "disagree": 0}, "mean_difference": -0.028, "mean_absolute_difference_as_percent_of_the_mean_size": 2.6, "mean_absolute_difference_in_changes_between_members_as_percent_of_their_mean_size": 9.2}, "LDA against r²SCAN+rVV10": {"on_each_member's_sign": {"agree": 5, "disagree": 0}, "on_each_pair's_order": {"agree": 10, "disagree": 0}, "mean_difference": 0.042, "mean_absolute_difference_as_percent_of_the_mean_size": 3.8, "mean_absolute_difference_in_changes_between_members_as_percent_of_their_mean_size": 5.7}, "HSE06 against r²SCAN+rVV10": {"on_each_member's_sign": {"agree": 5, "disagree": 0}, "on_each_pair's_order": {"agree": 10, "disagree": 0}, "mean_difference": -0.018, "mean_absolute_difference_as_percent_of_the_mean_size": 1.6, "mean_absolute_difference_in_changes_between_members_as_percent_of_their_mean_size": 10.3}}}, {"quantity": "the wurtzite phase's d33 with its plane clamped, in pm/V", "methods_and_checks": ["DFT, for one domain at 0 K, from structures that the learned potential PET-MAD proposed. Each functional has its own relaxations. This quantity wasn't checked against measurements in GaN."], "members": [{"member": "Mg", "r²SCAN+rVV10": 3.85, "r²SCAN": 3.66, "PBEsol": 4.03, "LDA": 3.99, "HSE06": 3.82}, {"member": "Ca", "r²SCAN+rVV10": 3.76, "r²SCAN": 3.56, "PBEsol": 3.9, "LDA": 3.9, "HSE06": 3.65}, {"member": "Zn", "r²SCAN+rVV10": 3.55, "r²SCAN": 3.34, "PBEsol": 3.63, "LDA": 3.6, "HSE06": 3.57}, {"member": "Be", "r²SCAN+rVV10": 2.81, "r²SCAN": 2.6, "PBEsol": 2.84, "LDA": 2.87, "HSE06": 2.81}, {"member": "Sr", "r²SCAN+rVV10": 3.09, "r²SCAN": 2.9, "PBEsol": 3.25, "LDA": 3.25, "HSE06": 3.03}], "agreement": {"margin": 0.05, "all methods": {"on_each_member's_sign": {"agree": 5, "disagree": 0}, "on_each_pair's_order": {"agree": 10, "disagree": 0}}, "r²SCAN against r²SCAN+rVV10": {"on_each_member's_sign": {"agree": 5, "disagree": 0}, "on_each_pair's_order": {"agree": 10, "disagree": 0}, "mean_difference": -0.2, "mean_absolute_difference_as_percent_of_the_mean_size": 5.9, "mean_absolute_difference_in_changes_between_members_as_percent_of_their_mean_size": 2.2}, "PBEsol against r²SCAN+rVV10": {"on_each_member's_sign": {"agree": 5, "disagree": 0}, "on_each_pair's_order": {"agree": 10, "disagree": 0}, "mean_difference": 0.118, "mean_absolute_difference_as_percent_of_the_mean_size": 3.5, "mean_absolute_difference_in_changes_between_members_as_percent_of_their_mean_size": 13.8}, "LDA against r²SCAN+rVV10": {"on_each_member's_sign": {"agree": 5, "disagree": 0}, "on_each_pair's_order": {"agree": 10, "disagree": 0}, "mean_difference": 0.11, "mean_absolute_difference_as_percent_of_the_mean_size": 3.2, "mean_absolute_difference_in_changes_between_members_as_percent_of_their_mean_size": 10.9}, "HSE06 against r²SCAN+rVV10": {"on_each_member's_sign": {"agree": 5, "disagree": 0}, "on_each_pair's_order": {"agree": 10, "disagree": 0}, "mean_difference": -0.036, "mean_absolute_difference_as_percent_of_the_mean_size": 1.3, "mean_absolute_difference_in_changes_between_members_as_percent_of_their_mean_size": 11.6}}}, {"quantity": "the wurtzite phase's thickness coupling kt², in %", "methods_and_checks": ["DFT, for one domain at 0 K, from structures that the learned potential PET-MAD proposed. Each functional has its own relaxations. This quantity wasn't checked against measurements in GaN."], "members": [{"member": "Mg", "r²SCAN+rVV10": 4.4, "r²SCAN": 3.9, "PBEsol": 4.2, "LDA": 4.6, "HSE06": 4.3}, {"member": "Ca", "r²SCAN+rVV10": 3.8, "r²SCAN": 3.3, "PBEsol": 3.6, "LDA": 4.0, "HSE06": 3.6}, {"member": "Zn", "r²SCAN+rVV10": 3.7, "r²SCAN": 3.2, "PBEsol": 3.5, "LDA": 3.8, "HSE06": 3.7}, {"member": "Be", "r²SCAN+rVV10": 2.6, "r²SCAN": 2.2, "PBEsol": 2.3, "LDA": 2.6, "HSE06": 2.6}, {"member": "Sr", "r²SCAN+rVV10": 2.5, "r²SCAN": 2.2, "PBEsol": 2.4, "LDA": 2.7, "HSE06": 2.5}], "agreement": {"margin": 0.15, "all methods": {"on_each_member's_sign": {"agree": 5, "disagree": 0}, "on_each_pair's_order": {"agree": 8, "disagree": 0, "too_close_to_tell": 2}}, "r²SCAN against r²SCAN+rVV10": {"on_each_member's_sign": {"agree": 5, "disagree": 0}, "on_each_pair's_order": {"agree": 8, "disagree": 0, "too_close_to_tell": 2}, "mean_difference": -0.44, "mean_absolute_difference_as_percent_of_the_mean_size": 12.9, "mean_absolute_difference_in_changes_between_members_as_percent_of_their_mean_size": 10.0}, "PBEsol against r²SCAN+rVV10": {"on_each_member's_sign": {"agree": 5, "disagree": 0}, "on_each_pair's_order": {"agree": 8, "disagree": 0, "too_close_to_tell": 2}, "mean_difference": -0.2, "mean_absolute_difference_as_percent_of_the_mean_size": 5.9, "mean_absolute_difference_in_changes_between_members_as_percent_of_their_mean_size": 8.0}, "LDA against r²SCAN+rVV10": {"on_each_member's_sign": {"agree": 5, "disagree": 0}, "on_each_pair's_order": {"agree": 8, "disagree": 0, "too_close_to_tell": 2}, "mean_difference": 0.14, "mean_absolute_difference_as_percent_of_the_mean_size": 4.1, "mean_absolute_difference_in_changes_between_members_as_percent_of_their_mean_size": 10.0}, "HSE06 against r²SCAN+rVV10": {"on_each_member's_sign": {"agree": 5, "disagree": 0}, "on_each_pair's_order": {"agree": 8, "disagree": 0, "too_close_to_tell": 2}, "mean_difference": -0.06, "mean_absolute_difference_as_percent_of_the_mean_size": 1.8, "mean_absolute_difference_in_changes_between_members_as_percent_of_their_mean_size": 10.0}}}, {"quantity": "the wurtzite phase's C33, in GPa", "methods_and_checks": ["DFT, for one domain at 0 K, from structures that the learned potential PET-MAD proposed. Each functional has its own relaxations. Against measurements, the stiffness of stress-free cells in r²SCAN+rVV10 had errors of −2 to +5% (5 values) in GaN."], "members": [{"member": "Mg", "r²SCAN+rVV10": 323.0, "r²SCAN": 320.0, "PBEsol": 304.0, "LDA": 325.0, "HSE06": 321.0}, {"member": "Ca", "r²SCAN+rVV10": 299.0, "r²SCAN": 297.0, "PBEsol": 283.0, "LDA": 301.0, "HSE06": 299.0}, {"member": "Zn", "r²SCAN+rVV10": 336.0, "r²SCAN": 333.0, "PBEsol": 318.0, "LDA": 340.0, "HSE06": 332.0}, {"member": "Be", "r²SCAN+rVV10": 350.0, "r²SCAN": 346.0, "PBEsol": 332.0, "LDA": 354.0, "HSE06": 345.0}, {"member": "Sr", "r²SCAN+rVV10": 297.0, "r²SCAN": 294.0, "PBEsol": 280.0, "LDA": 299.0, "HSE06": 296.0}], "agreement": {"margin": 1.5, "all methods": {"on_each_member's_sign": {"agree": 5, "disagree": 0}, "on_each_pair's_order": {"agree": 10, "disagree": 0}}, "r²SCAN against r²SCAN+rVV10": {"on_each_member's_sign": {"agree": 5, "disagree": 0}, "on_each_pair's_order": {"agree": 10, "disagree": 0}, "mean_difference": -3.0, "mean_absolute_difference_as_percent_of_the_mean_size": 0.9, "mean_absolute_difference_in_changes_between_members_as_percent_of_their_mean_size": 2.8}, "PBEsol against r²SCAN+rVV10": {"on_each_member's_sign": {"agree": 5, "disagree": 0}, "on_each_pair's_order": {"agree": 10, "disagree": 0}, "mean_difference": -17.6, "mean_absolute_difference_as_percent_of_the_mean_size": 5.5, "mean_absolute_difference_in_changes_between_members_as_percent_of_their_mean_size": 4.9}, "LDA against r²SCAN+rVV10": {"on_each_member's_sign": {"agree": 5, "disagree": 0}, "on_each_pair's_order": {"agree": 10, "disagree": 0}, "mean_difference": 2.8, "mean_absolute_difference_as_percent_of_the_mean_size": 0.9, "mean_absolute_difference_in_changes_between_members_as_percent_of_their_mean_size": 4.2}, "HSE06 against r²SCAN+rVV10": {"on_each_member's_sign": {"agree": 5, "disagree": 0}, "on_each_pair's_order": {"agree": 10, "disagree": 0}, "mean_difference": -2.4, "mean_absolute_difference_as_percent_of_the_mean_size": 0.7, "mean_absolute_difference_in_changes_between_members_as_percent_of_their_mean_size": 9.1}}}]}